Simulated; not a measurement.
{"property": "core-level binding energies and their shifts (XPS)", "surface": "bare Pd(111)", "species": "HBr (hydrogen bromide), after a reaction on the surface. It is split into Br (bonded to the surface's Pd) and H (bonded to the surface's Pd). Within the adsorbate 1 Br–H bond opened.", "structure_from": "r²SCAN+rVV10 in our DFT code relaxed it, after a search with a learned potential. That search was for the whole adsorbate and met this product on the way, so other products may lie lower, and the barrier to it wasn't calculated. In that functional it lies at -2.33 eV from the clean slab and the free adsorbate.", "series": ["Core levels of the products of the adsorption of the hydrides of Ge, As, Se and Br on bare Pd(111), changing the element", "Core levels of the products of the adsorption of the hydrogen halides on bare Pd(111), changing the halogen", "Core levels of the products of the adsorption of HBr on the close-packed faces of bare metals, changing the metal"], "slab": "The slab was cut from the bulk crystal, with 4 atomic layers. The lowest 2 are held at the bulk's places. Here its cell has 64 Pd, Br and H in all, on 1.05 nm², which makes 0.95 of the added species per nm².", "definition": "A binding energy is the energy that takes one electron out of that atom's core shell, with the other electrons relaxed and the nuclei held, as in the main line of an X-ray photoelectron spectrum (XPS). It counts from the Fermi level. For a shift from a gas, the clean face's work function is added. A shift is this line less the other, so that a positive one is a higher binding energy. Its initial-state part is the change in the depth of the shell's Kohn–Sham level without a hole, and its final-state part is the rest, which is negative where the hole is better screened. Satellites, multiplets and vibrations are left out.", "method": "Plane-wave PAW DFT in VASP 6.6.1, in r²SCAN, RPBE and PBEsol, all on that one structure, with a cutoff of 450 eV, real-space projectors, Gaussian smearing of 0.15 eV, a shifted 3×3 mesh, and the Coulomb kernel cut off across the vacuum. The PAW files are Pd, Br_GW and H. Each energy is the difference of two self-consistent total energies, with and without the hole (ΔSCF). The hole is spherical and has no spin, and the rest of the core is frozen. The runs have no spin. The electron goes to the Fermi level. Our own classical correction, for a charge and its mirror image with the calculated dipole, takes out the repulsion of the hole's periodic images. Charges are Bader's, from critic2, and count the hole's own. They're only a rough guide to a shift, since a hole makes its atom's basin swell, and the border between two atoms of one element moves easily. So a species' gain of Bader electrons overstates what the hole draws from the slab, most of all where its atom is bonded to the surface. A bond here is a distance within about 0.4 Å of the sum of two covalent radii.", "scale": "The calculation gives only differences, so each functional is made to match one measured line of each element, which no shift depends on: Br 3d5/2 at 77.36 eV in HBr gas (as given by Beach, 1985); Pd 3d5/2 at 335.08 eV from the Fermi level in palladium (as given by NIST Technical Note 1289).", "known_errors": "Our lab check was on faces of metals, clean and with atoms or small molecules. r²SCAN missed 19 measured shifts of the substrate's own top atoms by 0.07 eV on average, or 20% of their mean size (RPBE by 0.06 eV and PBEsol by 0.06 eV), and by 0.1 at most, and had the right sign in 15 of the 15 of 0.2 eV or more. It missed 34 binding energies by 0.20 eV on average, or 0.05% (RPBE by 0.26 eV and PBEsol by 0.27 eV), and by 0.7 at most. In a change of those from one species or surface to another it missed by 0.29 eV, or 23% of the changes' mean size. That met our own marks. On the molecules by which we chose the PAW files, r²SCAN's shifts differed on average from those of all-electron PySCF, whose whole core relaxes, by 0.08 eV for Br (3%; 4 molecules; 0.01 eV in the final-state part alone) and 0.12 eV for Pd (in a shift of only 0.0; 2 molecules; 0.01 eV in the final-state part alone). In tests on Al, Cu or Ru, a line moved by 0.02 eV on average and 0.07 at most with the holes twice as far apart, at the same coverage (6 holes, in PBEsol); by 0.01 eV on average and 0.02 at most with a finer k-mesh (6 holes, in PBEsol); by 0.04 eV on average and 0.14 at most with a cutoff of 600 eV and exact projectors (6 holes, in r²SCAN). At the top of a tall species the holes' distance moved one by 0.11 eV. No thicker slab of a metal was tested. No shift of a surface species from a free molecule was checked against measurements, and such a one also has the error of the face's vacuum level. The lines are for this coverage, and include the field of the species in the other cells. In three PBEsol tests outside metals, a quarter of the coverage moved a line by 0.14 to 0.37 eV, or 14 to 27% of the species' change to the vacuum level. A line also depends on its structure: bonds 0.02 Å shorter moved one molecule's Hf 4f by 0.22 eV.", "substrate": {"about": "Its own lines are of a hole in a supercell of 64 atoms of the bulk crystal, at the slab's calculated lattice. The scales' crystals have lattices of their own, so even a pure metal's line can differ a little from the one that sets its scale.", "binding_energy_eV": {"Pd 3d5/2": {"r²SCAN": 335.09, "RPBE": 335.09, "PBEsol": 335.09}}, "clean_face's_work_function_eV": {"r²SCAN": 5.28, "RPBE": 5.08, "PBEsol": 5.4}, "work_function_with_the_species_in_r²SCAN_eV": 5.28}, "lines": [{"line": "Br 3d5/2", "atom": "Br1", "which_is": "Br, bonded to 3 Pd of the surface", "atoms_like_it_with_itself": 1, "bond_lengths_ang": {"surface Pd": [2.54, 2.54, 2.54]}, "height_over_the_clean_face's_outermost_heavy_atom_ang": 1.9, "binding_energy_eV": {"r²SCAN": 68.56, "RPBE": 68.69, "PBEsol": 68.68}, "shifts": [{"from": "free HBr's Br bonded to H", "eV": {"r²SCAN": -3.52, "RPBE": -3.59, "PBEsol": -3.28}, "initial-state_part_in_r²SCAN_eV": 0.78, "final-state_part_in_r²SCAN_eV": -4.3}], "in_r²SCAN": {"bader_charge_without_and_with_the_hole_e": [-0.25, 0.08], "species'_gain_of_bader_electrons_with_the_hole": 0.67, "correction_for_the_hole's_images_already_included_eV": -0.01}}, {"line": "Pd 3d5/2", "atom": "Pd2", "which_is": "surface Pd bonded to 9 Pd, and to Br of the species", "atoms_like_it_with_itself": 3, "bond_lengths_ang": {"Pd": "2.70 to 2.89", "species Br": [2.54]}, "height_over_the_clean_face's_outermost_heavy_atom_ang": 0.0, "binding_energy_eV": {"r²SCAN": 335.08, "RPBE": 335.06, "PBEsol": 335.05}, "shifts": [{"from": "the substrate's own line", "eV": {"r²SCAN": -0.01, "RPBE": -0.03, "PBEsol": -0.04}, "initial-state_part_in_r²SCAN_eV": -0.15, "final-state_part_in_r²SCAN_eV": 0.14}], "in_r²SCAN": {"bader_charge_without_and_with_the_hole_e": [0.04, 0.22], "correction_for_the_hole's_images_already_included_eV": 0.0}}, {"line": "Pd 3d5/2", "atom": "Pd3", "which_is": "surface Pd bonded to H and 9 Pd", "atoms_like_it_with_itself": 3, "bond_lengths_ang": {"H": [1.8], "Pd": "2.71 to 2.79"}, "height_over_the_clean_face's_outermost_heavy_atom_ang": 0.0, "binding_energy_eV": {"r²SCAN": 335.07, "RPBE": 335.04, "PBEsol": 335.01}, "shifts": [{"from": "the substrate's own line", "eV": {"r²SCAN": -0.02, "RPBE": -0.05, "PBEsol": -0.07}, "initial-state_part_in_r²SCAN_eV": -0.28, "final-state_part_in_r²SCAN_eV": 0.26}], "in_r²SCAN": {"bader_charge_without_and_with_the_hole_e": [0.01, 0.19], "range_of_the_like_atoms'_initial-state_shifts_from_this_one_eV": [-0.1, 0.0], "correction_for_the_hole's_images_already_included_eV": 0.0}}], "agreement_of_the_functionals": {"shifts_whose_sign_they_agree_on": 1, "shifts_whose_sign_they_disagree_on": 0, "other_shifts_within_0.1_eV_of_zero_in_one_or_more": 2, "their_mean_span": "0.13 eV, or 11% of the shifts' mean size"}, "clean_face's_top_atoms'_binding_energies_in_r²SCAN_eV": ["Pd bonded to 9 Pd, 0.0 Å deep: 334.83", "Pd bonded to 12 Pd, 2.2 Å deep: 335.02"], "structure": {"about": "In Å, with z along the outward normal. The atoms with lines are numbered, and the rest of the species and the slab's nearest atoms follow.", "cell_ang": [[11.004, 0.0, 0.0], [-5.502, 9.529, 0.0], [0.0, 0.0, 19.0]], "atoms": ["Br1 0.00 0.00 0.00", "Pd2 1.45 0.84 -1.92", "Pd3 5.53 -1.58 -1.90", "H 4.13 -2.38 -1.10", "Pd 0.00 -1.67 -1.92", "Pd -1.44 0.83 -1.92", "Pd 2.74 1.58 -4.17", "Pd 4.16 0.81 -1.93", "Pd 2.78 3.19 -1.93", "Pd 8.24 -1.61 -1.94", "Pd 6.86 0.80 -1.93", "Pd 2.75 -1.59 -1.90", "Pd 6.87 -0.80 -4.18", "Pd 6.89 -3.98 -1.93", "Pd 0.01 3.20 -1.94", "Pd 5.50 -3.18 -4.18", "Pd 1.38 -0.80 -4.18", "Pd 0.00 1.59 -4.18", "Pd 4.13 -0.79 -4.18", "Pd 4.14 -4.00 -1.90"]}, "run_times": ["the ground state of a slab in VASP, in PBEsol and then RPBE and then r²SCAN (66 atoms): 1,706 s on 16 vCPUs (AMD EPYC).", "a core hole of a slab in VASP, in PBEsol and then RPBE and then r²SCAN, 3 runs (66 atoms): 1,137 to 1,787 s each on 16 vCPUs (AMD EPYC, Intel Xeon)."]}